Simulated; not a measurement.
{"formula": "MnTi3Se6", "space_group": "R-3", "property": "orbital make-up of the electronic states", "method": {"name": "r²SCAN, with Löwdin's projections of the states", "program": "our DFT code", "known_error": "In our tests on 61 crystals, our DFT code and VASP agreed within 0.05 eV on a centre and 1 point on a share nine times in ten, but another choice of orbitals often changes a share by 10 to 60% of itself, and typically moves a centre by 0.1 eV, or by 0.3 for an early metal's d and 0.7 for a metal's p."}, "notes": ["Our DFT code projects the states on free atoms' orbitals, made orthogonal by Löwdin's method, and our own script averages over energy, so counts and shares are approximate.", "A shell's centre is the mean energy of the middle 80% of its filled states, over all its element's atoms, and its marks are the means around their 10% and 90% points. Its count includes its share of the bonds, so a formally empty shell has one too.", "Energies are from the Fermi level, and states are counted down to −12 eV, or −17 for Ti 3d and Se 4p. A shell may have gaps between its marks, so its centre is a mean and needn't be a level. Weight in a distant band can pull a mark far out, and the centre too.", "Densities of states are of both spins, and are converged to about 5%, except beside narrow peaks and in dips. Those at the Fermi level are averaged over about 0.1 eV, so beside a steep edge they take in its tail.", "The rest of the states lies in shells that aren't named, such as most elements' outer s, or in no orbital, as between the atoms. Most metals' empty p shells aren't projected on, so their neighbours' counts and shares take in part of that weight.", "These states are calculated without spin–orbit coupling, which would split Se 4p.", "The remaining notes are on the crystal's structure and ground state.", "Without a U, r²SCAN can turn an insulating sulfide or selenide with moments into a metal, as r²SCAN did GaV₄S₈ in our tests, though most such metals had no gap in HSE06 either.", "r²SCAN can give a metal moments that are too large, or that the real one lacks, and can choose the wrong order."], "structure": {"cell": {"a": 6.254, "c": 18.717}, "sites": [["Mn", "3a", 0, 0, 0], ["Ti", "3b", 0, 0, 0.5], ["Ti", "6c", 0, 0, 0.1673], ["Se", "18f", -0.0009, 0.3357, 0.9148]], "relaxed_in": "r²SCAN", "starting_structure": "a calculated one from the Alexandria database"}, "values": {"filled_shells": {"Mn 3d": {"electrons_per_atom": 5.4, "centre_eV": -3.51, "lower_mark_eV": -5.0, "upper_mark_eV": -1.5}, "Ti 3d": {"electrons_per_atom": 2.7, "centre_eV": -2.84, "lower_mark_eV": null, "upper_mark_eV": -0.3}, "Se 4p": {"electrons_per_atom": 4.6, "centre_eV": -3.58, "lower_mark_eV": -5.4, "upper_mark_eV": -1.7}}, "states_at_the_fermi_level_per_eV_per_atom": 0.44, "mean_states_per_eV_per_atom_in_ranges_from_the_fermi_level": {"−1.5 to 0 eV": 0.3, "−0.3 to 0 eV": 0.38, "0 to 0.3 eV": 0.42, "0 to 1.5 eV": 0.87}, "shares_at_the_fermi_level_percent": {"Ti 3d": 83, "Se 4p": 10, "Mn 3d": 4, "the rest": 3}, "states_at_the_fermi_level_per_eV_per_atom_of_its_element": {"Mn 3d": 0.17, "Ti 3d": 1.22, "Se 4p": 0.074}}, "ground_state": {"method": "r²SCAN", "program": "our DFT code", "energy_above_hull_meV_per_atom": 1, "magnetic_order": "ferrimagnetic"}, "notes_on_the_results": {"notes": ["Part of Ti 3d lies far down, among the s bands, which pull its lower mark down to −7.0 eV, so that isn't given as a value.", "Within 1.5 eV of the Fermi level the density of states, per eV and atom and averaged over about 0.1 eV, is highest (1.55) at +0.80 eV. It stays above half of that from +0.58 to +1.23 eV. Within 1.5 eV of the Fermi level it is lowest (0.21) at −0.85 eV."]}, "run_times": {"this_property": ["Our DFT code, r²SCAN single point with density of states (10 atoms, 7×7×7 k-mesh, 13×13×13 k-mesh for the density of states, spin-polarised): 74 s on 16 vCPUs (AMD EPYC)."]}}